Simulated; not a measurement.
{"formula": "Sc2ZrCo", "space_group": "P4/mmm", "property": "optical response and colour of a metal", "method": {"name": "r²SCAN", "program": "dft", "known_error": "In our tests on 21 metals, its reflectance near 633 nm missed the measured one by 4 percentage points in the median, but by 19 to 28 in copper, TiN and AuAl₂, and in an earlier test by 38 in VN."}, "notes": ["The spectrum is that of independent particles, without local fields or spin–orbit coupling. The free electrons' damping isn't calculated, but taken as 0.1 eV. The transitions between bands are smeared by 0.1 eV, and their lifetimes, which would smooth peaks and dips, are left out.", "A reflectance is a flat surface's at normal incidence, and the colour is that of its mirror reflection in daylight. They and ε are means over polarisations. The film is free-standing and has that mean ε, and the sunlight is AM1.5G. The sphere is far smaller than the wavelength, and a value for a range is a mean over photon energy. The dip is the lowest clear local minimum from 390 to 750 nm, and its place is only rough.", "These are the figures of the magnetic order that is given, and can change much with that order. The plasma energy and colour can be far off if the moments are false.", "The lowest plasmon is taken as the first energy at which ε₁ rises through zero with an ε₂ under 2, or under 5 if that zero is sharp. The strongest peak of energy loss can lie far higher. Over 8 eV ε₁ often grazes zero, so the plasmon can be many eV wide, and another zero could have counted. Its energy hasn't been tested against measurement.", "The remaining notes are on the crystal's structure and ground state.", "r²SCAN puts the magnetic metals Cr, Fe and Co too low in energy beside many of their compounds, so one that has been made can seem unstable, most of all where that element is among its competing phases.", "r²SCAN can give a metal moments that are too large, or that the real one lacks, and can choose the wrong order."], "values": {"unscreened_plasma_energy_of_free_electrons_eV": 2.88, "least_unscreened_plasma_energy_over_polarisations_eV": 1.83, "polarisation_of_plasmon_and_onset": "across c", "lowest_plasmon_eV": 8.5, "interband_onset_eV": null, "reflectance_percent": {"450 nm": 50, "550 nm": 54, "633 nm": 51, "650 nm": 51}, "permittivity_at_633_nm": {"ε1": 4.2, "ε2": 21}, "dip_in_reflectance": {"wavelength_nm": 660, "reflectance_percent": 50}, "interband_ε2": {"0.5 eV": 67, "0.75 eV": 43, "1 eV": 28, "1.25 eV": 26, "1.5 eV": 23, "2 eV": 21, "3 eV": 14, "5 eV": 7.0}, "colour_CIELAB": {"L*": 78, "a*": -3, "b*": 3, "C*": 5}, "sunlight_absorbed_by_an_opaque_piece_percent": 45, "daylight_through_a_10_nm_film_percent": 22, "width_of_hyperbolic_range_eV": 0.0, "absorption_of_a_small_sphere_in_water_um2_per_um3": {"400 to 700 nm": 15, "700 to 1350 nm": 5.6}, "mean_interband_ε2_from_800_to_2500_nm": 35}, "structure": {"cell": {"a": 3.199, "c": 7.714}, "sites": [["Sc", "2g", 0, 0, 0.3029], ["Zr", "1c", 0.5, 0.5, 0], ["Co", "1d", 0.5, 0.5, 0.5]], "relaxed_in": "r²SCAN", "starting_structure": "a calculated one from the Alexandria database"}, "ground_state": {"method": "r²SCAN", "program": "dft", "energy_above_hull_meV_per_atom": 52, "magnetic_order": "antiferromagnetic"}, "notes_on_the_results": {"notes": ["The free electrons' plasma energy is 2.88 eV (3.3 across c and 1.8 along c). The plasmon is given for light polarised across c, where the crystal conducts best. That polarisation's ε₁ first rises through zero at 0.41 eV, but with an ε₂ of 64 that is too damped to count as a plasmon. The lowest zero that is sharp, or has little loss, is the plasmon at 8.50 eV.", "For light polarised across c, the ε₂ of the transitions between bands is already over 1 at 0.3 eV, the lowest energy that is looked at, so no onset is given. A clear window, in which it stays under 1 just above the plasmon, is looked for only where the plasmon lies under 5 eV.", "At 633 nm, depending on the polarisation, it reflects 49% across c and 54% along c, a contrast of 5 points.", "The absorption of a small sphere of it in water has no strong, clear peak between 0.5 and 5 eV, but rises to 72 μm² per μm³ by 5 eV. The sphere's plasmon needs ε₁ near −3.5 and a small ε₂.", "From 2.67 eV to 3.37 eV, ε₁ is negative for one polarisation and positive for another, and that is the widest of several such stretches. But to count as hyperbolic it has to be larger in size than ε₂ in both, and no such range is 0.05 eV wide. Within that stretch it comes nearest at 3.16 eV, where ε is 0.66 + 14i across c and −2.1 + 13i along c."]}, "run_times": {"this_property": ["r²SCAN single point with independent-particle optics (8 atoms, 576 k-points, 288-point k-mesh for the optics, 140 bands, k·p interpolation between the k-points, spin-polarised): 3.9 min on 4 vCPUs (Intel Xeon)."]}}